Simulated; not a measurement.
{"formula": "InCrF6", "space_group": "R-3", "property": "effective masses", "method": {"name": "r²SCAN+U without spin–orbit coupling or phonons, as the bare bands' conductivity masses, averaged over each edge's carriers at 300 K", "program": "The DFT code and BoltzTraP2 26.3.1"}, "notes": ["A carrier's mass is the harmonic mean over directions.", "The distance to the next band is the least at one k-point, among the states within 0.1 eV of the edge.", "A density-of-states mass is that of one band with both spins which would hold as many carriers.", "Spin–orbit coupling on its heavy atoms can change the masses markedly.", "The moments are held in their order, which a real crystal may have lost at 300 K. Another order, even of nearly the same energy, can halve or double a heavy mass.", "These masses can depend strongly on the U, and with the same U two codes differed by a quarter in one of our tests. Real carriers in such a crystal may hop as small polarons, which are left out.", "Coordinates of k are in the reciprocal axes of the conventional cell.", "The remaining notes are on the crystal's structure and ground state.", "In our tests on five chlorides and bromides, the gap in r²SCAN with a U was up to 1.5 eV too narrow. We have tested no fluoride, whose gap may be several eV too narrow.", "r²SCAN+U can choose the wrong magnetic order, or give one to a crystal that really has none."], "caution": "Some of these results are doubtful; see the notes after them.", "values": {"electron_mass_mₑ": 1.9, "electron_masses_by_direction_mₑ": {"in the ab plane": 2.2, "along c": 1.4}, "electron_density_of_states_mass_mₑ": 2.5, "effective_density_of_conduction_states_at_300_K_per_cm3": 9.7e+19, "conduction_bottom_at": "zone-boundary point k = (0, 0.5, 1)", "distance_to_the_next_conduction_band_of_its_spin_eV": 0.67, "distance_to_the_conduction_bottom_of_the_other_spin_eV": 0.75, "hole_mass_mₑ": 9.4, "hole_masses_by_direction_mₑ": {"in the ab plane": 11, "along c": 7.3}, "hole_density_of_states_mass_mₑ": 9.4, "effective_density_of_valence_states_at_300_K_per_cm3": 7.3e+20, "valence_top_at": "zone-boundary point k = (0, 0.5, 1)", "distance_to_the_next_valence_band_of_its_spin_eV": 0.03, "distance_to_the_valence_top_of_the_other_spin_eV": 2.25}, "structure": {"cell": {"a": 5.101, "c": 13.919}, "sites": [["In", "3a", 0, 0, 0], ["Cr", "3b", 0, 0, 0.5], ["F", "18f", 0.0171, 0.3747, 0.2466]], "relaxed_in": "r²SCAN+U (U = 1 eV on Cr)", "starting_structure": "a calculated one, made by putting other elements into a structure from the Materials Project or the Crystallography Open Database and relaxing it with the learned potential PET-OMat"}, "ground_state": {"method": "r²SCAN+U", "program": "dft", "energy_above_hull_meV_per_atom": 0, "magnetic_order": "ferromagnetic", "kind_of_order_is_decided_in_this_method": false}, "notes_on_the_results": {"notes": ["The remaining notes are on the crystal's structure and ground state.", "The magnetic order is undecided, since the lowest states are too close to rank with confidence.", "The gap depends on the order: in r²SCAN+U and on the same k-points, another state, with opposed spins and no net moment, has a gap that is 0.21 eV wider."], "on_the_method": {"known_error": "We have no test on magnets or on bands as narrow as its holes', whose masses depend strongly on the functional and the U, and whose real carriers often hop as small polarons."}}, "run_times": {"this_property": ["r²SCAN+U single point with band energies, 5 runs (8 atoms, 8×8×8 k-mesh, spin-polarised): from 9 s (bands at 78 k-points) to 13 s (bands at 279 k-points) on 16 vCPUs (AMD EPYC), summing to 53 s.", "BoltzTraP2, band interpolation and Boltzmann transport (8 atoms, 4 bands, 541 irreducible k-points): 7 s on 4 vCPUs (Intel Xeon).", "Together these used 15 vCPU-minutes."]}}